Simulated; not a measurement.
{"formula": "YThPt6", "space_group": "P4/mmm", "property": "optical response and colour of a metal", "method": {"name": "r²SCAN", "program": "dft", "known_error": "In our tests on 21 metals, its reflectance near 633 nm missed the measured one by 4 percentage points in the median, but by 19 to 28 in copper, TiN and AuAl₂, and in an earlier test by 38 in VN."}, "notes": ["The spectrum is that of independent particles, without local fields or spin–orbit coupling. The free electrons' damping isn't calculated, but taken as 0.1 eV. The transitions between bands are smeared by 0.1 eV, and their lifetimes, which would smooth peaks and dips, are left out.", "A reflectance is a flat surface's at normal incidence, and the colour is that of its mirror reflection in daylight. They and ε are means over polarisations. The film is free-standing and has that mean ε, and the sunlight is AM1.5G. The sphere is far smaller than the wavelength, and a value for a range is a mean over photon energy.", "The lowest plasmon is taken as the first energy at which ε₁ rises through zero with an ε₂ under 2, or under 5 if that zero is sharp. The strongest peak of energy loss can lie far higher. Over 8 eV ε₁ often grazes zero, so the plasmon can be many eV wide, and another zero could have counted. Its energy hasn't been tested against measurement."], "values": {"unscreened_plasma_energy_of_free_electrons_eV": 4.1, "least_unscreened_plasma_energy_over_polarisations_eV": 3.57, "polarisation_of_plasmon_and_onset": "across c", "lowest_plasmon_eV": 13.27, "interband_onset_eV": null, "reflectance_percent": {"450 nm": 61, "550 nm": 62, "633 nm": 55, "650 nm": 54}, "permittivity_at_633_nm": {"ε1": 33, "ε2": 25}, "interband_ε2": {"0.5 eV": 12, "0.75 eV": 6.5, "1 eV": 3.3, "1.25 eV": 3.1, "1.5 eV": 6.8, "2 eV": 27, "3 eV": 20, "5 eV": 12}, "colour_CIELAB": {"L*": 83, "a*": -5, "b*": 0, "C*": 5}, "sunlight_absorbed_by_an_opaque_piece_percent": 47, "daylight_through_a_10_nm_film_percent": 9, "width_of_hyperbolic_range_eV": 0.0, "absorption_of_a_small_sphere_in_water_um2_per_um3": {"400 to 700 nm": 7.7, "700 to 1350 nm": 2.3}, "mean_interband_ε2_from_800_to_2500_nm": 5.4}, "structure": {"cell": {"a": 4.164, "c": 8.276}, "sites": [["Y", "1a", 0, 0, 0], ["Th", "1b", 0, 0, 0.5], ["Pt", "1c", 0.5, 0.5, 0], ["Pt", "1d", 0.5, 0.5, 0.5], ["Pt", "4i", 0, 0.5, 0.2457]], "relaxed_in": "r²SCAN", "starting_structure": "a calculated one from the Alexandria database"}, "ground_state": {"method": "r²SCAN", "program": "dft", "energy_above_hull_meV_per_atom": 0, "magnetic_order": "none"}, "notes_on_the_results": {"notes": ["The free electrons' plasma energy is 4.10 eV (4.3 across c and 3.6 along c). The plasmon is given for light polarised across c, where the crystal conducts best. That polarisation's ε₁ first rises through zero at 0.89 eV, but with an ε₂ of 5.4 that is too damped to count as a plasmon. The lowest zero that is sharp, or has little loss, is the plasmon at 13.27 eV.", "Up to 8 eV, the mean ε₂ of the transitions between bands has a local peak of 47 at 2.3 eV. For light polarised across c, the ε₂ of the transitions between bands is already over 1 at 0.3 eV, the lowest energy that is looked at, so no onset is given. A clear window, in which it stays under 1 just above the plasmon, is looked for only where the plasmon lies under 5 eV.", "Between 0.5 and 5 eV, a small sphere of it in water absorbs with its most prominent peak at 0.86 eV, where its cross-section for each volume is 13 μm² per μm³ and ε is −2.3 + 6.0i for the polarisation that absorbs most. By 5 eV that cross-section has risen further, to 42. The sphere's plasmon needs ε₁ near −3.5 and a small ε₂.", "From 3.70 eV to 3.78 eV, ε₁ is negative for one polarisation and positive for another. But to count as hyperbolic it has to be larger in size than ε₂ in both, and no such range is 0.05 eV wide. Within that stretch it comes nearest at 3.74 eV, where ε is 0.38 + 12i across c and −0.46 + 12i along c."]}, "run_times": {"this_property": ["r²SCAN single point with independent-particle optics (8 atoms, 432 k-points, 156 bands, k·p interpolation between the k-points): 3.4 min on 4 vCPUs (Intel Xeon)."]}}